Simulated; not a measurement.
{"material": "amorphous HfO₂", "defect": "interstitial N", "method": "These results are calculated by density functional theory, in the hybrid HSE06 unless a key names another functional. The film is modelled by 6 periodic cells, with no surface, which were chosen from 12 for a low energy and a wide gap. First the learned potential PET-MAD-S 1.6 quenched them from the melt at about 70 K/ps, with springs to keep hot anions from pairing. r²SCAN then aged each by keeping whichever of over 100 local disturbances lowered it, and r²SCAN+rVV10 relaxed it to zero stress. Plain r²SCAN then relaxed its atoms once more. Each site is a random hollow of a cell. The film only relaxes about the defect, and isn't melted or annealed with it, so an impurity that was there during growth may be bonded otherwise. The search can move the defect by a bond or more, and to another place at each charge. Our plane-wave PAW DFT code relaxed each charge at fixed volume and spin, first in r²SCAN (500 eV) from distorted starts and from the neighbouring charges' structures, and then in HSE06 (450 eV) from the best of those, at Γ. Spin–orbit coupling and zero-point motion are left out. Charged cells have Kumagai and Oba's correction, and vertical levels that of Gake et al., both in our own code, with the film's dielectric constants from perturbation theory in r²SCAN, at Γ in one to three of its cells.", "known_error": "In our tests, mostly on vacancies, H and main-group guests in oxides and nitrides, a site's thermodynamic level in HSE06 moved by 0.05 eV in VASP at the same structures (root mean square), by 0.2 in a cell four times as large, and by 0.2 with 60% more starts, which moved a mean of six sites by 0.1. Most hardly moved, and a few by 1 eV or more. Those starts moved HSE06's vertical levels by 0.4 eV, and formation energies in both HSE06 and r²SCAN by 0.2, apart from two sites in Si₃N₄. Where we compared them, HSE06's gaps of such cells lay from about 1.5 eV under measured ones (SiO₂ and AlN) to about 1 over (Nb₂O₅), so whether a level near an edge is in a real film's gap isn't settled.", "check_against_measurements": "In HSE06, eleven vertical levels in amorphous oxides were 0.9 eV from measured absorption, photoemission and detrapping energies (root mean square), which misses our bar of 0.6, though an absorption also has the attraction that these leave out. The error in a change was 1.2 eV, against 2.1 for predicting none. HSE06's thermodynamic levels in two silicate glasses failed against redox potentials in melts: under 80% of pairs were in order, and changes were worse than predicting none. A melt compensates each charge and these cells don't, and the errors follow the defect's charge, by about 1 eV for each unit.", "definitions": "A level is the Fermi level at which two relaxed charges are equal in energy, whatever barrier lies between them. A vertical level keeps the atoms of its first charge, and has no attraction between electron and hole. Each method's edges are its own highest filled and lowest empty levels of the same cell with nothing added. They can be tail states, and they and the film's own traps can lie on the miscoordinated atoms that a fast quench leaves. U is the level at which a charge gains an electron less that at which it loses one. It is given only at sites where every carrier is on or beside the defect, so its mean needn't be the difference of the mean levels. A carrier counts as spread if under about half of it lies in a sphere of 15 atoms' volume. So small a cell can't hold a shallow, hydrogen-like state. A state with no unpaired electron is spin-restricted. Each method has its own state of each charge, which is the lowest that it found, except that one with a spread carrier has to be 0.7 eV lower to count, and one with a carrier trapped elsewhere 0.5 eV. Charges that weren't tried can be lower, as the film itself can trap further carriers. A bond is any contact within 0.45 Å of the covalent radii's sum that no third atom bridges at over 80°. Formation energies have the Fermi level at the method's own valence edge, and exchange atoms with N₂ molecules. They leave out what the glass itself gained, where undoing the defect shows a gain. An atom's spin or share is that in its Voronoi cell.", "charges_tried": ["+1", "0", "−1", "−2", "−3"], "site": "1 of 6", "place_angstrom": [5.12, 5.37, 8.81], "the_host_cells_atoms_by_number_of_bonds_in_r2scan": {"Hf": {"6": 14, "7": 14, "8": 8}, "O": {"2": 1, "3": 41, "4": 29, "5": 1}}, "structure_before_relaxing_made_from_the_r2scan_host": {"lattice_angstrom": [[10.566, 0.143, -0.157], [0.142, 10.863, -0.103], [-0.16, -0.101, 11.085]], "positions_angstrom": {"Hf1": [2.83, 9.88, 4.2], "Hf2": [1.1, 7.46, 5.82], "Hf3": [1.39, 3.92, 6.67], "Hf4": [3.85, 0.9, 6.82], "Hf5": [7.63, 8.93, 0.02], "Hf6": [0.51, 0.97, 2.54], "Hf7": [5.43, 5.91, 0.82], "Hf8": [6.88, 2.79, 9.57], "Hf9": [0.2, 3.37, 9.79], "Hf10": [7.76, 5.95, 9.0], "Hf11": [4.7, 8.28, 9.58], "Hf12": [6.27, 1.46, 5.02], "Hf13": [2.4, 4.17, 1.29], "Hf14": [4.3, 10.54, 1.34], "Hf15": [9.91, 8.02, 3.05], "Hf16": [9.15, 10.54, 5.29], "Hf17": [3.37, 2.3, 9.87], "Hf18": [4.66, 7.24, 6.59], "Hf19": [7.89, 0.35, 2.36], "Hf20": [9.37, 0.56, 10.02], "Hf21": [6.86, 10.21, 8.13], "Hf22": [10.09, 8.23, 8.78], "Hf23": [8.76, 3.55, 6.16], "Hf24": [6.33, 8.5, 3.11], "Hf25": [0.06, 4.59, 3.46], "Hf26": [2.98, 2.38, 4.25], "Hf27": [1.3, 10.69, 7.79], "Hf28": [5.25, 2.62, 1.64], "Hf29": [8.43, 3.65, 1.19], "Hf30": [0.07, 6.25, 0.44], "Hf31": [7.87, 7.48, 5.91], "Hf32": [2.57, 5.91, 9.0], "Hf33": [5.49, 4.24, 6.86], "Hf34": [1.37, 9.25, 11.39], "Hf35": [6.95, 5.21, 3.91], "Hf36": [3.57, 5.76, 3.68], "O37": [3.37, 9.23, 10.92], "O38": [9.57, 8.49, 5.09], "O39": [4.22, 0.54, 4.81], "O40": [8.63, 4.25, 3.15], "O41": [2.27, 2.12, 6.36], "O42": [9.65, 5.28, 9.69], "O43": [1.65, 5.54, 2.61], "O44": [7.63, 1.1, 8.89], "O45": [7.4, 4.0, 7.93], "O46": [3.64, 5.94, 1.58], "O47": [0.39, 12.24, 8.94], "O48": [6.81, 3.52, 5.24], "O49": [5.11, 5.43, 5.17], "O50": [10.19, 3.73, 7.6], "O51": [8.99, 2.66, 10.37], "O52": [10.46, 3.65, 5.08], "O53": [4.62, 2.68, 5.79], "O54": [3.1, 7.26, 5.18], "O55": [4.35, 1.15, 11.2], "O56": [5.33, 8.9, 7.7], "O57": [0.48, 11.11, 0.58], "O58": [2.15, -0.59, 2.12], "O59": [1.9, 2.61, -0.04], "O60": [2.14, 3.74, 8.69], "O61": [1.23, 8.68, 4.12], "O62": [7.28, 10.46, 4.15], "O63": [7.04, 4.73, 10.56], "O64": [3.84, 1.41, 2.5], "O65": [6.16, 7.8, 1.01], "O66": [2.97, 0.69, 8.67], "O67": [1.38, 2.88, 2.81], "O68": [6.01, 9.84, 10.01], "O69": [10.43, 4.32, 0.96], "O70": [8.49, 10.78, 0.35], "O71": [8.93, 7.05, 7.67], "O72": [0.64, 8.7, 7.35], "O73": [0.51, 8.13, 1.46], "O74": [8.61, 9.6, 9.19], "O75": [5.5, 6.5, 3.01], "O76": [8.98, 7.48, 10.52], "O77": [10.68, 6.4, 4.44], "O78": [6.57, 1.85, 3.04], "O79": [4.28, 3.85, 0.23], "O80": [2.4, 4.37, 4.91], "O81": [1.57, 5.08, 10.73], "O82": [3.95, 5.31, 7.51], "O83": [3.97, 3.81, 2.96], "O84": [7.83, 7.12, 3.82], "O85": [8.25, 5.44, 5.61], "O86": [5.99, 8.08, 5.23], "O87": [9.84, 10.76, 3.3], "O88": [0.06, 11.17, 6.43], "O89": [6.11, -0.6, 1.78], "O90": [9.62, 6.34, 2.04], "O91": [6.39, 6.3, 7.3], "O92": [4.21, 6.37, 10.19], "O93": [3.28, 7.69, 8.19], "O94": [6.61, 7.43, 9.67], "O95": [6.91, 2.36, 0.45], "O96": [5.85, 0.65, 6.95], "O97": [9.22, 1.97, 2.02], "O98": [1.09, 7.4, 10.07], "O99": [8.2, 1.56, 5.74], "O100": [6.47, 4.42, 1.95], "O101": [8.0, 9.49, 6.66], "O102": [0.52, 9.84, 9.56], "O103": [8.29, 8.94, 2.13], "O104": [1.32, 5.94, 7.26], "O105": [1.69, 0.76, 4.18], "O106": [2.78, 10.13, 6.31], "O107": [4.37, 9.18, 3.05], "O108": [5.03, 2.86, 8.65], "N109": [5.12, 5.37, 8.81]}}, "gap_in_hse06_ev": 5.63, "gap_in_r2scan_ev": 4.49, "levels": [{"charges": "+1/0", "above_valence_edge_in_hse06_ev": 2.61, "below_conduction_edge_in_hse06_ev": 3.02, "above_valence_edge_in_r2scan_ev": 1.75}, {"charges": "0/−1", "above_valence_edge_in_hse06_ev": 1.97, "below_conduction_edge_in_hse06_ev": 3.66, "above_valence_edge_in_r2scan_ev": 1.17}, {"charges": "−1/−2", "above_valence_edge_in_hse06_ev": 3.52, "below_conduction_edge_in_hse06_ev": 2.12, "above_valence_edge_in_r2scan_ev": 2.54}, {"charges": "−2/−3", "above_valence_edge_in_hse06_ev": 3.06, "below_conduction_edge_in_hse06_ev": 2.58, "above_valence_edge_in_r2scan_ev": 2.28}, {"charges": "+1/−1", "above_valence_edge_in_hse06_ev": 2.29, "below_conduction_edge_in_hse06_ev": 3.34, "above_valence_edge_in_r2scan_ev": 1.46}, {"charges": "−1/−3", "above_valence_edge_in_hse06_ev": 3.29, "below_conduction_edge_in_hse06_ev": 2.35, "above_valence_edge_in_r2scan_ev": 2.41}], "vertical_levels": [{"from_charge": "0", "to_charge": "+1", "above_valence_edge_in_hse06_ev": 0.03, "below_conduction_edge_in_hse06_ev": 5.61}, {"from_charge": "0", "to_charge": "−1", "above_valence_edge_in_hse06_ev": 3.82, "below_conduction_edge_in_hse06_ev": 1.81}, {"from_charge": "−1", "to_charge": "0", "above_valence_edge_in_hse06_ev": 0.37, "below_conduction_edge_in_hse06_ev": 5.27}, {"from_charge": "−2", "to_charge": "−1", "above_valence_edge_in_hse06_ev": 0.74, "below_conduction_edge_in_hse06_ev": 4.9}, {"from_charge": "−2", "to_charge": "−3", "above_valence_edge_in_hse06_ev": 4.38, "below_conduction_edge_in_hse06_ev": 1.26}, {"from_charge": "−3", "to_charge": "−2", "above_valence_edge_in_hse06_ev": 1.86, "below_conduction_edge_in_hse06_ev": 3.78}], "u_by_charge_in_hse06_ev": {"0": -0.64, "−1": 1.55, "−2": -0.46}, "states_in_hse06": [{"charge": "+1", "unpaired_electrons": 0, "carriers": "on or beside the defect", "lowest_of_the_charges_tried_at_fermi_levels": "below 2.29 eV", "formation_energy_in_hse06_ev": 1.59, "formation_energy_in_r2scan_ev": 2.27, "correction_included_in_hse06_ev": 0.15, "bonds_of_the_added_N": "O at 1.43, O at 1.44, Hf at 2.19, Hf at 2.70 Å", "new_bonds_between_anions": ["O41–N109 at 1.43 Å", "O53–N109 at 1.44 Å"], "other_minima": [{"uncorrected_energy_over_this_in_hse06_ev": 1.11, "unpaired_electrons": 2}], "unpaired_electrons_tried_in_either_method": [0, 2], "starts": {"HSE06": 2, "r²SCAN": 24}, "largest_force_ev_per_angstrom": 0.007, "relaxed_positions_of_atoms_that_moved_over_0.15_angstrom": {"Hf1": [2.79, 9.83, 4.05], "Hf4": [4.03, 0.0, 6.93], "Hf17": [3.42, 2.29, 9.64], "O48": [6.69, 3.48, 5.32], "O53": [4.46, 2.78, 5.95], "O56": [5.19, 9.17, 7.65], "O59": [1.99, 2.63, -0.19], "O66": [2.94, 0.47, 8.62], "O106": [2.61, 9.75, 6.16], "O108": [5.18, 3.1, 8.82], "N109": [3.63, 2.15, 6.95]}}, {"charge": "0", "unpaired_electrons": 1, "carriers": "on or beside the defect", "formation_energy_in_hse06_ev": 4.2, "formation_energy_in_r2scan_ev": 4.02, "bonds_of_the_added_N": "O at 1.34, Hf at 2.22, Hf at 2.36 Å", "new_bonds_between_anions": ["O108–N109 at 1.34 Å"], "atoms_with_most_spin": [{"atom": "N109", "spin": 0.69}, {"atom": "O108", "spin": 0.19, "from_the_added_atom_angstrom": 1.3, "bonds": "N at 1.34, Hf at 2.07, Hf at 2.10 Å"}], "other_minima": [{"uncorrected_energy_over_this_in_hse06_ev": 0.08, "unpaired_electrons": 1}], "unpaired_electrons_tried_in_either_method": [1, 3], "starts": {"HSE06": 2, "r²SCAN": 27}, "largest_force_ev_per_angstrom": 0.016, "relaxed_positions_of_atoms_that_moved_over_0.15_angstrom": {"Hf8": [7.22, 2.81, 9.62], "Hf17": [3.25, 2.17, 9.88], "Hf33": [5.51, 4.3, 6.71], "O44": [7.77, 1.09, 8.84], "O53": [4.62, 2.69, 5.58], "O63": [7.19, 4.74, 10.59], "O108": [5.18, 2.7, 9.27], "N109": [4.61, 2.78, 8.06]}}, {"charge": "−1", "unpaired_electrons": 0, "carriers": "on or beside the defect", "lowest_of_the_charges_tried_at_fermi_levels": "above 2.29 eV and below 3.29 eV", "formation_energy_in_hse06_ev": 6.17, "formation_energy_in_r2scan_ev": 5.19, "correction_included_in_hse06_ev": 0.01, "bonds_of_the_added_N": "O at 1.49, Hf at 2.15, Hf at 2.27, Hf at 2.50 Å", "new_bonds_between_anions": ["O108–N109 at 1.49 Å"], "unpaired_electrons_tried_in_either_method": [0, 2], "starts": {"HSE06": 1, "r²SCAN": 25}, "largest_force_ev_per_angstrom": 0.018, "relaxed_positions_of_atoms_that_moved_over_0.15_angstrom": {"Hf4": [3.91, 1.03, 6.91], "O44": [7.82, 1.12, 8.75], "O55": [4.18, 1.13, 11.38], "O64": [3.95, 1.37, 2.67], "O96": [5.91, 0.63, 6.81], "O108": [5.28, 1.55, 9.1], "N109": [4.84, 2.79, 8.41]}}, {"charge": "−2", "unpaired_electrons": 1, "carriers": "on or beside the defect", "formation_energy_in_hse06_ev": 9.69, "formation_energy_in_r2scan_ev": 7.73, "correction_included_in_hse06_ev": 0.19, "bonds_of_the_added_N": "Hf at 2.13, Hf at 2.14, Hf at 2.17 Å", "atoms_with_most_spin": [{"atom": "N109", "spin": 0.74}, {"atom": "O108", "spin": 0.19, "from_the_added_atom_angstrom": 2.2, "bonds": "Hf at 2.18, Hf at 2.28, Hf at 2.29, Hf at 2.30 Å"}], "unpaired_electrons_tried_in_either_method": [1], "starts": {"HSE06": 1, "r²SCAN": 21}, "largest_force_ev_per_angstrom": 0.035, "relaxed_positions_of_atoms_that_moved_over_0.15_angstrom": {"Hf4": [3.97, 0.91, 6.94], "Hf8": [6.8, 2.67, 9.48], "Hf17": [3.51, 2.28, 9.83], "Hf21": [6.79, 10.35, 8.19], "O44": [7.85, 1.13, 8.71], "O53": [4.72, 2.66, 5.93], "O66": [2.81, 0.75, 8.66], "O82": [3.93, 5.45, 7.44], "O96": [5.92, 0.35, 6.6], "O108": [5.28, 1.27, 8.79], "N109": [4.94, 3.44, 8.75]}}, {"charge": "−3", "unpaired_electrons": 0, "lowest_of_the_charges_tried_at_fermi_levels": "above 3.29 eV", "formation_energy_in_hse06_ev": 12.74, "formation_energy_in_r2scan_ev": 10.01, "correction_included_in_hse06_ev": 0.54, "bonds_of_the_added_N": "Hf at 2.05, Hf at 2.06, Hf at 2.09 Å", "unpaired_electrons_tried_in_either_method": [0], "starts": {"HSE06": 1, "r²SCAN": 11}, "largest_force_ev_per_angstrom": 0.035, "relaxed_positions_of_atoms_that_moved_over_0.15_angstrom": {"Hf4": [4.0, 0.92, 6.95], "Hf8": [6.73, 2.64, 9.43], "Hf17": [3.57, 2.32, 9.78], "Hf21": [6.76, 10.35, 8.21], "O44": [7.85, 1.12, 8.69], "O53": [4.71, 2.66, 5.91], "O66": [2.78, 0.82, 8.63], "O82": [3.85, 5.46, 7.37], "O96": [5.93, 0.34, 6.58], "O108": [5.28, 1.08, 8.8], "N109": [4.97, 3.48, 8.76]}}]}